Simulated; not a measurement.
{"formula": "Ca4SbS2", "space_group": "Cmcm", "property": "Mössbauer parameters", "of": {"nucleus": "121Sb"}, "method": {"name": "r²SCAN+rVV10", "program": "dft", "known_error": "These runs use the DFT code's usual PAW data, as the ground state did."}, "notes": ["The parameters are for atoms at rest. Velocities are for the γ ray of 37.13 keV. The coupling is eQVzz, for the ground level's tabulated quadrupole moment Q of −543 mb (Stone, IAEA, INDC(NDS)-0833, 2021).", "The hyperfine field rests on the calculated magnetic order, leaves out its orbital and dipolar parts, and isn't given as a value. At Sb in Pd₂MnSb it was 15% too large (Phys. Rev. C 13, OSTI 7362589).", "Spin–orbit coupling is left out, which can move the gradients at and beside Sb. In our tests it moved some heavy elements' by next to nothing, and Bi's in Bi₂Se₃ by over half.", "The gradients are those of the magnetic state, whose order, uneven filling of the orbitals or slight distortion can give a site a gradient or an asymmetry that the structure's symmetry forbids.", "The remaining notes are on the crystal's structure and ground state.", "r²SCAN+rVV10 can choose the wrong magnetic order, or give one to a crystal that really has none."], "caution": "The crystal's structure or ground state is in some doubt; see the notes after the results.", "structure": {"cell": {"a": 4.205, "b": 13.27, "c": 13.583}, "sites": [["Ca", "4a", 0, 0, 0], ["Ca", "4c", 0, 0.4371, 0.25], ["Ca", "8f", 0, 0.2676, 0.6213], ["Sb", "4c", 0, 0.11, 0.25], ["S", "8f", 0, 0.3669, 0.0559]], "relaxed_in": "r²SCAN+rVV10", "starting_structure": "a calculated one from the Alexandria database"}, "values": {"sites": {"Sb": {"isomer_shift_mm_per_s": 1.49, "quadrupole_coupling_mm_per_s": 6.79, "Vzz_1e21_V_per_m2": -15.5, "asymmetry": 0.46, "Vzz_axis": "along a", "contact_hyperfine_field_T": null}}}, "ground_state": {"method": "r²SCAN+rVV10", "program": "dft", "energy_above_hull_meV_per_atom": 75, "magnetic_order": "antiferromagnetic"}, "notes_on_the_results": {"notes": ["At Sb the calculation gives a contact hyperfine field of size 1.0 T.", "By Löwdin's projections in the DFT code, Sb's valence shell holds 1.58 s and 4.28 p electrons, of which the p orbital along the axis of Vzz holds 1.46 electrons, and the two across it 1.41 each on average. These counts move charge from anions to cations, so they compare only between sites with like neighbours, and to about 0.03 electron. In our tests an imbalance of under 0.2 electron followed the gradient poorly. In a few test crystals an s electron was worth about −19 mm/s of shift, and a p electron +1.", "The isomer shift is against InSb, from the density at the nucleus by a straight line that is fitted to the measured shifts of 16 sites. How well it ranks similar crystals hasn't been tested.", "The remaining notes are on the crystal's structure and ground state.", "In r²SCAN+rVV10, a gap as narrow as this crystal's is often half the real one, or less."]}, "run_times": {"this_property": ["r²SCAN+rVV10 single point with electric field gradients (28 atoms, 120 k-points, spin-polarised): 45 s on 16 vCPUs (Intel Xeon).", "r²SCAN+rVV10 single point (28 atoms, 120 k-points, spin-polarised): 82 s on 16 vCPUs (AMD EPYC).", "Together these used 34 vCPU-minutes."]}}